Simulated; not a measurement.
{"what": "Modifying a surface, as before an etch: added HF, on a rearranged form of amorphous SiO₂ with OH", "coverage": "4 HF molecules in the cell, which is 2.8 per nm²", "series": "The coverage changes, through 1, 2, 4, 6 and 8 in the cell.", "method": "Plane-wave PAW DFT in our DFT code, with a smooth cutoff centred on 570 eV, a Γ-centred 2×2 mesh, a dipole correction, and Gaussian smearing of 0.02 eV, extrapolated to zero. Slabs and gases were relaxed in r²SCAN+rVV10. RPBE, rev-vdW-DF2 and HSE06 are single points on the r²SCAN+rVV10 structures and lattice, and of those only rev-vdW-DF2 has dispersion. The cell keeps the untreated lattice, so a modified layer can be strained. Energies have no zero-point, thermal or spin–orbit terms, and none is a barrier. Each slab's energy had a search for lower electronic states, spin-polarised ones included (a lighter one in HSE06). Each gas is the lowest of a few shapes, in each functional's own lowest spin, which needn't be the measured ground state.", "starting_surface": "H₁₂O₆₀Si₂₉, over 145.1 Å². The slab was cut from a glass that the learned potential PET-MAD-S 1.6 quenched from the melt, and that r²SCAN+rVV10 relaxed to zero stress. Its lower part is held, and the cut bonds there are capped with H or OH. That potential chose which silanols to condense, and annealed the top, and r²SCAN+rVV10 then chose among several forms. This is one patch of 1.5 nm² of one glass, whose sites differ from each other and from other patches'. It has strained small rings, and hollows about 5 Å deep. All that, and any count in its name, describes the surface as it was first made. A further search with nothing added, on learned potentials and then in DFT, found a rearranged form, which is the start here. Its energy against the first, in eV a cell, is -1.62 in r²SCAN+rVV10, -2.00 in RPBE and -1.62 in rev-vdW-DF2. Back bonds broken: 3 Si–O. New ones: 2 Si–O. Atoms other than H, N, O, S and halogens that lie over 1.2 Å from the first places that they best match: 4 Si (up to 2.2 Å). Its top, from which heights count, lies 0.6 Å above the first form's. A real surface needn't have this form.", "search": "Basin hopping with short anneals, on the learned potentials PET-MAD-XS and PET-MAD-S (1.6), which have no spin, tried 5,088 structures, with the added atoms on the surface, in its bonds and beneath it. From the lowest, 400 more were tried on another learned potential. The lowest from a search that began on the surface as it was first made was a start and a candidate too. The lowest structures at a neighbouring coverage (after a further search) and with other added elements were also tried here, first on a learned potential. The structure shown was missed by this coverage's own search, and found by a further search from a neighbouring coverage's lowest. The surface's own atoms could move, but none was added or lost. A structure didn't count if a molecule had come off (but for a hydride that hydrogen bonds hold), if two like added atoms had bonded, if one lay among the held atoms, or if it stood over 6 Å above the starting top. DFT calculated 26 of them and relaxed 23, with PET-MAD-S choosing the optimiser's steps. The lowest in this cell needn't be the real surface's form, nor one that it can reach.", "known_errors": "This surface's values haven't been checked against measurements. On elemental metals, r²SCAN+rVV10 overbound 14 measured adatoms by a mean 12% of their bonds (0.41 eV), and RPBE erred by 5%. Against nine measured enthalpies of reactions among main-group gases, the bare electronic energies were off by a mean 2% (0.16 eV) in r²SCAN+rVV10, 8% in RPBE, 5% in rev-vdW-DF2 and 2% in HSE06. Against four of tungsten's fluorides, which also lack spin–orbit coupling, r²SCAN+rVV10 overbound by a mean 7% (0.9 eV). Removal energies haven't been checked against measurements, and aren't etch rates. They can jump by several eV between coverages, with how well the hole heals. Of about 1,600 whose remaining atoms another calculation also reached, a fifth were over 10% lower with the rest in its lowest known form. RPBE's removal energies can be far below the others'. In one test each on Si, TiN and HfO₂, relaxing the slabs in RPBE at its own volume raised them by 1, 5 and 19% (up to 0.65 eV), which closed under a fifth of that difference. A second search, twice as hard and from another seed, ended over 0.05 eV a cell above or below the first in 3 of 78 plain overlayers, and in 33 of 76 rebuilt layers. Those 33 differed by a median 3% of the mean reaction energy (0.04 eV), and four by over 10%. On the same structures and one k-point, VASP differed from our DFT code by a mean 0.7% in both 173 reaction energies (0.01 eV) and 100 removal energies (0.03 eV). Lower structures can still have been missed. A rebuilt layer's shift of levels depends on the structure that its search ended in, which all the methods share. In 76 such layers a second search moved it by a mean 22% (0.24 eV) in r²SCAN+rVV10, and by up to 2 eV, with a change of sign. It moved 78 plain overlayers' shifts by a mean 4%, and seven of those by 0.05 to 0.5 eV.", "lowest_structure_in_r²SCAN+rVV10": "Back bonds broken in the cell: 5. Added atoms that lie beneath a neighbour, other than H on N, O or a halogen: 0. Atoms other than H, N, O, S and halogens that lie over 1.2 Å from the starting places that they best match: 3 Si (up to 2.2 Å). Still whole: 0 of the 4 HF. New bonds among the surface's own atoms: 1 Si–O. These changes count from the rearranged start. Of the back bonds of the surface as it was first made it breaks fewer (3), so some may only undo that rearrangement. New bonds to the starting surface's terminal groups aren't counted, though those can take part. Formed, and still on the surface: 2 H₂O.", "reaction_energies_eV (negative is downhill)": [{"reaction": "HF(g) → HF(surface, split or whole)", "mean_from_the_starting_surface": {"r²SCAN+rVV10": -1.08, "RPBE": -0.69, "rev-vdW-DF2": -0.97, "HSE06": -0.89}, "methods_on_its_sign": "they agree", "mean_from_2_to_4_in_the_cell": {"r²SCAN+rVV10": -0.93, "RPBE": -0.58, "rev-vdW-DF2": -0.81, "HSE06": -0.77}}], "taking_off_an_atom": {"about": "The energy to take one atom of the surface into the gas, alone or with ligands from within 5 Å. PET-MAD-S ranked up to 12 unlike atoms that have enough within that reach, mostly with only their own and the nearest others, and DFT relaxed what the easiest of those left behind. That had no further search, so each value is an upper bound on its reaction's energy in this cell. A lone atom was taken from a modified site. Bonds and moves are net changes, since a like atom can drop into the hole. Only these products were tried.", "from_this_surface": [{"leaves_as": "H₂O(g)", "its_unpaired_electrons_in_r²SCAN+rVV10": 0, "energy_eV": {"r²SCAN+rVV10": 0.72, "RPBE": 0.34, "rev-vdW-DF2": 0.67, "HSE06": 0.54}, "methods_on_the_sign": "they agree", "its_ligands": "It had 2 of its 2 ligands already.", "atoms_tried": 12, "largest_move_of_the_rest_Å": 0.45}]}, "the_modified_layer": {"about": "All in r²SCAN+rVV10, as means over each group. For the surface's own atoms, two numbers are the values before and after the modification. Bonds are judged by distance. A back bond joins two of the starting surface's atoms, other than H and terminal groups, and counts as broken once it's 25% longer or another atom has gone into it. ICOHP (more negative for a stronger covalent bond, and not a bond energy) and the bond order ICOBI come from our DFT code's own, still provisional projection, and compare only between bonds of the same elements. Bader's charges are left out where their basins are in doubt. Löwdin's depend on the projection, and show only trends.", "added_atoms": [{"atoms": "4 F, bonded to 1 Si", "height_over_those_Å": 0.84, "Bader_charge_e": -0.86, "Löwdin_charge_e": -0.48, "F–Si": {"length_Å": 1.577, "ICOHP_eV": -9.04, "ICOBI": 0.67}}, {"atoms": "4 H, bonded to 1 O", "height_over_those_Å": 0.1, "Bader_charge_e": 0.63, "Löwdin_charge_e": 0.42, "H–O": {"length_Å": 0.969, "ICOHP_eV": -9.3, "ICOBI": 0.77}}], "lowest_and_highest_added_atom_over_the_starting_top_Å": [-2.99, -0.74], "mean_distance_to_the_nearest_like_added_atom_Å": {"H": 3.25, "F": 3.96}, "the_surface's_atoms": [{"atoms": "4 O, bonded to 1 H of the added atoms", "rise_Å": 0.16, "Bader_charge_e": [-1.62, -1.34], "change_of_Löwdin_charge_e": 0.1, "back_bonds_an_atom": {"before": 1.5, "kept": 0.5, "broken": 1.0}, "kept_back_bonds": {"to": "Si", "length_Å": [1.621, 1.622], "ICOHP_eV": [-9.05, -9.17], "ICOBI": [0.762, 0.796]}}, {"atoms": "4 Si, bonded to 1 F of the added atoms", "rise_Å": 0.05, "Bader_charge_e": [3.35, 3.37], "change_of_Löwdin_charge_e": 0.08, "back_bonds_an_atom": {"before": 3.2, "kept": 2.0, "broken": 1.2, "new": {"O": 0.2}}, "kept_back_bonds": {"to": "O", "length_Å": [1.63, 1.61], "ICOHP_eV": [-8.8, -9.1], "ICOBI": [0.742, 0.766]}}], "broken_back_bonds_in_the_cell": 5, "held_by_hydrogen_bonds_alone": {"H₂O": 2}}, "levels_eV": {"about": "The edges are the highest filled and lowest empty levels on the mesh, from the vacuum over the top face. The whole slab's are often states of its untreated back, so the upper half's take only levels with a third or more of their weight above about the starting slab's middle, and can jump by 1 eV or more as a level crosses that share. They are a thin slab's, which may be surface states, and aren't the bulk's ionisation energy or electron affinity.", "edges": {"r²SCAN+rVV10": {"before": {"whole_slab": [-8.07, -1.61], "upper_half": [-8.07, -1.61]}, "after": {"whole_slab": [-8.54, -2.07], "upper_half": [-8.54, -2.07]}}, "HSE06": {"before": {"whole_slab": [-9.01, -1.45], "upper_half": [-9.01, -1.45]}, "after": {"whole_slab": [-9.52, -1.86], "upper_half": [-9.52, -1.86]}}}, "rise_of_the_vacuum_level_over_the_held_atoms'_potential": {"r²SCAN+rVV10": 0.49, "RPBE": 0.47, "rev-vdW-DF2": 0.48, "HSE06": 0.5}}, "other_structures": {"others_that_r²SCAN+rVV10_relaxed_to_within_0.01_to_0.2_eV_a_cell": 3, "some_with_other_sites_or_bonds (which needn't be the next lowest)": [{"r²SCAN+rVV10_energy_above_this_one_eV_a_cell": 0.07, "added_atoms": "4 F bonded to 1 Si; 4 H bonded to 1 O. Broken bonds of the surface's own: 4."}, {"r²SCAN+rVV10_energy_above_this_one_eV_a_cell": 0.23, "added_atoms": "4 H bonded to 1 O; 3 F bonded to 1 Si; 1 F bonded to 1 Si, with at least one of those over 0.6 Å above it. Broken bonds of the surface's own: 4."}, {"r²SCAN+rVV10_energy_above_this_one_eV_a_cell": 0.9, "added_atoms": "3 F bonded to 1 Si; 3 H bonded to 1 O; 1 F bonded to 1 H; 1 H bonded to 1 F. Broken bonds of the surface's own: 0."}]}, "structure": {"about": "Relaxed in r²SCAN+rVV10, in Cartesian Å, and without its 44 deepest atoms.", "cell": [[12.048, 0.0, 0.0], [-0.184, 12.041, 0.0], [0.0, 0.0, 30.0]], "added": ["H 5.95 5.69 12.40", "F 0.53 10.20 12.13", "F 11.92 5.11 12.05", "H 7.74 4.38 11.68", "H 6.57 10.53 11.63", "F 11.52 1.09 11.59", "F 4.84 3.52 11.03", "H 3.45 5.30 10.16"], "others": ["O 5.06 6.01 12.63", "H 4.48 5.25 12.55", "H 4.80 7.40 11.83", "O 0.23 7.65 11.80", "O 7.15 2.67 11.76", "H 7.88 2.00 11.72", "O 7.65 5.35 11.68", "O 4.98 8.27 11.38", "O 8.95 0.78 11.31", "H 8.24 11.97 11.27", "Si 0.80 9.00 11.14", "Si 11.60 6.34 11.13", "H 6.83 7.94 11.09", "O 7.81 7.87 11.09", "O 7.34 10.67 11.07", "O 10.01 6.48 11.03", "H 7.77 9.80 11.01", "O 2.38 8.91 10.89", "O 4.35 10.69 10.74", "Si 8.43 6.40 10.74", "Si 6.03 2.55 10.61", "Si 10.38 0.76 10.55", "Si 3.93 9.13 10.51", "O 5.47 1.06 10.45", "O 2.82 6.02 10.10", "O 10.44 11.35 9.91", "O -0.03 9.25 9.77", "O 0.19 6.11 9.67", "Si 4.60 11.87 9.66", "O 10.47 1.92 9.44", "O 6.58 3.12 9.20", "O 8.21 6.04 9.15", "O 3.36 0.32 9.10", "Si 1.64 5.89 8.99", "Si 11.47 10.54 8.96", "O 4.12 8.88 8.92", "O 0.70 11.46 8.67", "O 6.56 7.92 8.47", "O 5.54 11.36 8.44", "O 1.73 4.41 8.34", "O 7.70 0.93 8.23", "Si 2.07 0.34 8.12", "O 8.11 10.43 8.11", "O 1.52 1.85 8.04", "Si 7.85 7.06 7.96", "Si 7.40 2.50 7.96", "Si 10.26 2.41 7.92", "Si 5.13 8.26 7.83", "O 1.82 7.00 7.82", "O 8.85 3.20 7.79", "O 9.11 8.04 7.72", "Si 6.98 11.53 7.72", "O 10.70 10.09 7.61", "O 11.48 3.38 7.49", "Si 1.05 3.26 7.45", "O 4.43 6.89 7.28", "Si 9.20 9.57 7.25"]}, "beyond_DFT": {"method": "The RPA is exact exchange and the random-phase approximation's correlation on PBEsol's orbitals, in our DFT code, as single points without spin on the r²SCAN+rVV10 structures, and rSE adds renormalised single excitations. The slabs have one shifted k-point, or 2×2 where that needed a large correction, and 10 Å or more of vacuum, and the response a cutoff of 200 eV, with our DFT code's own corrections for the mesh and that cutoff. A 2×2 mesh moved three such energies by at most 2%, and six with large corrections by 1 to 22% (about 0.02 eV at most). 400 eV moved three on Si(100) by about 1%. These values haven't been checked against measurements.", "k_mesh": "1×1", "reaction": "HF(g) → HF(surface, split or whole)", "mean_from_the_starting_surface_eV": {"RPA": -0.92, "RPA+rSE": -1.03}}, "run_times": ["r²SCAN+rVV10 relaxation of the starting surface in our DFT code, with other functionals' single points, 2 runs (101 atoms): 621 to 780 s each on 16 vCPUs (AMD EPYC).", "r²SCAN+rVV10 relaxations of a gas in our DFT code, with other functionals' single points, 2 runs (2 to 3 atoms): 800 to 1,851 s each on 8 vCPUs (AMD EPYC).", "relaxations with the treatment undone, on the learned potential PET-MAD-S (1.6): 31 s on 16 vCPUs (AMD EPYC 9755).", "HSE06 single points in our DFT code, from r²SCAN+rVV10's states (101 atoms): 789 s on 32 vCPUs (Intel Xeon).", "basin hopping on the learned potentials PET-MAD-XS and PET-MAD-S (1.6), 4 runs (109 atoms): 2,067 to 2,530 s each on 16 vCPUs (AMD EPYC).", "random changes to structures, with no calculation, 2 runs: 6 to 7 s each on 4 vCPUs (AMD EPYC).", "relaxations with a learned potential, and not DFT, 5 runs (109 atoms): 2 to 41 s each on one shared H100.", "r²SCAN+rVV10 relaxations of a coverage's candidates in our DFT code, with other functionals' single points, 3 runs (109 atoms): 692 to 4,181 s each on 16 vCPUs (AMD EPYC, Intel Xeon, Intel Xeon 6975P-C).", "r²SCAN+rVV10 relaxations of the surfaces that products leave behind, in our DFT code, with other functionals' single points (106 atoms): 889 s on 16 vCPUs (Intel Xeon 6975P-C).", "HSE06 single points in our DFT code, from r²SCAN+rVV10's states (109 atoms): 60 s on one H100.", "the RPA on PBEsol's orbitals, in our DFT code, 2 runs (101 to 109 atoms): 69 to 75 s each on one H100.", "the RPA on PBEsol's orbitals, in our DFT code (2 atoms): 10 s on one H200."]}